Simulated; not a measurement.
{"formula": "K4FeNp3O12", "space_group": "Im-3m", "property": "band gap", "method": {"name": "HSE06, without phonons or spin–orbit coupling", "program": "dft", "known_error": "We have no test on such magnets, and in our tests on four magnetic dioxides of actinides HSE06 missed the measured gap by 0.3 eV on average."}, "notes": ["HSE06 can hold up moments and open a false gap in a compound that is really a metal, as many with one d electron or a mixed valence are.", "HSE06 with spin–orbit coupling isn't set up here for magnets.", "Spin–orbit coupling, which is left out, splits a partly filled f shell, and may change this gap markedly.", "The remaining notes are on the crystal's structure and ground state.", "A partly filled 5f shell has several states in r²SCAN, and a calculation can end in one that is up to 0.1 eV per atom above the lowest, with another gap and another ranking of the magnetic orders.", "The ground state's moments on neptunium are the spins alone, without the orbital moments that spin–orbit coupling brings. The real moments on neptunium, and their order, may be quite different, or they may vanish.", "Without a U, r²SCAN can turn an insulating oxide or halide with moments into a metal.", "r²SCAN can give a metal moments that are too large, or that the real one lacks, and can choose the wrong order."], "caution": "The crystal's structure or ground state is in some doubt; see the notes after the results.", "structure": {"cell": {"a": 8.385}, "sites": [["K", "8c", 0.25, 0.25, 0.25], ["Fe", "2a", 0, 0, 0], ["Np", "6b", 0, 0.5, 0.5], ["O", "12d", 0.25, 0, 0.5], ["O", "12e", 0.2636, 0, 0]], "relaxed_in": "r²SCAN", "starting_structure": "a calculated one from the Alexandria database"}, "values": {"band_gap_eV": 1.82, "gap_type": null, "least_direct_gap_eV": null, "band_gap_with_spin_orbit_eV": null}, "ground_state": {"method": "r²SCAN", "program": "dft", "energy_above_hull_meV_per_atom": 51, "band_gap_eV": 0.0, "band_gap_with_spin_orbit_eV": 0.0, "magnetic_order": "antiferromagnetic"}, "notes_on_the_results": {"notes": ["Whether the gap is direct is left open, since the calculated cell, of 40 atoms, is nearly 8 copies of a smaller one, whose bands it folds together.", "The structure was relaxed as a metal's, since r²SCAN leaves it no gap.", "The remaining notes are on the crystal's structure and ground state.", "A distortion to a lower symmetry strains the crystal by up to 0.9% and shifts atoms by up to 0.09 Å, which is averaged out in the structure that is given.", "The ground state's Fermi level lies about 0.2 eV above a gap of about 1.5 eV, with 2 electrons between them for every 40 atoms. A functional without exact exchange, or a high symmetry, can spread out a carrier that the real crystal traps. r²SCAN puts the filled 5f levels of neptunium too high and the empty ones too low, which can close a gap.", "Spin–orbit coupling takes the ground state's density of states at the Fermi level from 0.24 to 0.39 per eV per atom."]}, "run_times": {"this_property": ["HSE06 single point with band energies, 2 runs (40 atoms, 36 k-points, bands at 4 k-points, spin-polarised): 13 to 22 min each on 32 vCPUs (Intel Xeon).", "PBEsol+U single point, 2 runs (40 atoms, 4 k-points, spin-polarised): 17 to 32 s each on 4 vCPUs (Intel Xeon).", "PBEsol+U search for the lowest filling of the orbitals (40 atoms, 4 k-points, spin-polarised, light settings): 99 s on 4 vCPUs (Intel Xeon).", "Together these used 19 vCPU-hours."]}}